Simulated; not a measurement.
{"formula": "RbF3", "space_group": "P2_12_12_1", "property": "spin–orbit splittings at the band edges", "method": {"name": "r²SCAN with spin–orbit coupling", "program": "dft", "known_error": "In our tests on 11 semiconductors with no atom heavier than tellurium, r²SCAN's split-off energies were typically 5% under the measured ones (in Carrier and Wei, arXiv:cond-mat/0403409), while its gaps are usually too narrow, and its spin splittings have had only one test against measurement (Sakano et al., arXiv:1205.3005)."}, "notes": ["The bands, and so the gap, were made self-consistent with spin–orbit coupling, with no atom moved.", "Coordinates of k are in the reciprocal axes of the conventional cell.", "The remaining notes are on the crystal's structure and ground state.", "DFT overbinds the F₃⁻ ion. In our test of the free ion, F⁻ and F₂ bind by 1.03 eV in CCSD(T), but by 1.76 in r²SCAN and 1.24 in HSE06. So a crystal that holds it can seem more stable than it is, by about that difference for each ion. In our tests on three salts of Br₃⁻ and I₃⁻, which are measured from the solid halogens, r²SCAN and HSE06 differed by under 0.1 eV, against 0.6 to 0.7 for those of F₃⁻.", "The gap of a halide in r²SCAN is typically 25 to 35% too narrow, by our tests."], "values": {"r²SCAN_gap_without_the_coupling_eV": 2.85, "r²SCAN_gap_with_the_coupling_eV": 2.84, "valence_top_at": "Γ", "conduction_bottom_at": "zone-boundary point k = (0, 0.5, 0)", "valence_spin_splitting_meV": 0, "valence_spin_splitting_coefficient_α_eV_Å": "under 0.05", "conduction_spin_splitting_meV": 0}, "structure": {"cell": {"a": 4.354, "b": 6.979, "c": 9.505}, "sites": [["Rb", "4a", 0.0773, -0.0115, 0.1277], ["F", "4a", 0.0556, 0.5812, 0.0696], ["F", "4a", 0.0587, 0.2556, 0.804], ["F", "4a", 0.1919, 0.591, 0.6329]], "relaxed_in": "r²SCAN", "starting_structure": "a calculated one from the Materials Project"}, "ground_state": {"method": "r²SCAN", "program": "dft", "energy_above_hull_meV_per_atom": 0, "magnetic_order": "none"}, "notes_on_the_results": {"notes": ["Without the coupling, neither edge is a threefold level that lies clear of the other bands, so no split-off energy is given.", "Spins at the valence edge: the band's two branches lie within 1 meV of each other. Near Γ they have no splitting that is linear in k, or one with a coefficient under 0.05 eV Å. The fit gives about 0.016, which is too small to be resolved here.", "Spins at the conduction edge: the band's two branches lie within 1 meV of each other. At the zone-boundary point k = (0, 0.5, 0) the level is fourfold, or nearly, so no one linear coefficient describes it."]}, "run_times": {"this_property": ["r²SCAN+SOC single point with band energies (16 atoms, 36 k-points, with a search for the band edges over many further k-points): 69 s on 16 vCPUs (Intel Xeon)."]}}